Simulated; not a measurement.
{"formula": "LiAcPt2Ge2", "space_group": "P-3m1", "property": "plasma frequency and Fermi velocity", "method": {"name": "r²SCAN", "program": "The DFT code and BoltzTraP2 26.3.1", "known_error": "In our tests on 28 metals, its plasma frequencies missed the measured ones by 13% in the median and were mostly too high, most of all in the magnets Fe and FeSn, at 1.7 and 2.6 times the measured."}, "notes": ["BoltzTraP2 interpolated the bands from 211 irreducible k-points. The sums over the Fermi surface are at 300 K, without spin–orbit coupling. The plasma frequency is Drude's, unscreened. All electrons are taken to have one mean free path λ, which isn't calculated. Correlations that make electrons heavier are left out."], "structure": {"cell": {"a": 4.364, "c": 7.187}, "sites": [["Li", "1a", 0, 0, 0], ["Ac", "1b", 0, 0, 0.5], ["Pt", "2d", "1/3", "2/3", 0.1877], ["Ge", "2d", "1/3", "2/3", 0.8228]], "relaxed_in": "r²SCAN", "starting_structure": "a calculated one from the Alexandria database"}, "values": {"plasma_frequency_eV": 5.17, "rms_fermi_velocity_1e5_m_per_s": 6.04, "resistivity_times_mean_free_path_1e-16_ohm_m2": 12.7, "lowest_plasma_frequency_eV": 2.26, "highest_plasma_frequency_eV": 6.13, "resistivity_times_mean_free_path_along_best_axis_1e-16_ohm_m2": 9.48, "resistivity_times_mean_free_path_along_worst_axis_1e-16_ohm_m2": 38.8}, "ground_state": {"method": "r²SCAN", "program": "dft", "energy_above_hull_meV_per_atom": 9, "magnetic_order": "none"}, "notes_on_the_results": {"notes": ["The plasma frequency is 6.13 eV in the ab plane and 2.26 along c, with a root mean square of 5.17. On their own k-mesh, these sums have 0.55 states per eV and atom at the Fermi level.", "The resistivity times λ is 9.48 × 10⁻¹⁶ Ω m² in the ab plane and 38.8 along c, with a harmonic mean of 12.7."]}, "run_times": {"this_property": ["r²SCAN single point with band energies, 2 runs (6 atoms, 450 k-points): 18 s (bands at 82 k-points) and 26 s (bands at 211 k-points) on 4 vCPUs.", "r²SCAN single point with band energies (6 atoms, 450 k-points, bands at 320 k-points): 22 s on 16 vCPUs (Intel Xeon).", "BoltzTraP2, band interpolation and Boltzmann transport, 2 runs (6 atoms, 5 bands): 9 s (82 irreducible k-points) and 9 s (211 irreducible k-points) on 4 vCPUs (AMD EPYC).", "Together these used 10 vCPU-minutes."]}}